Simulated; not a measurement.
{"formula": "InSnF3", "space_group": "Cmcm", "property": "large polarons", "method": {"name": "r²SCAN+rVV10, by Fröhlich's model and Feynman's solution of it, from the band masses, the Born charges and the vibrations at Γ, with the response to a field in r²SCAN", "program": "dft", "known_error": "In our tests on six simple semiconductors and halides, the electrons' coupling lay within 20% of the value that follows from measurements in five (listed by Devreese, arXiv:cond-mat/0004497) and was half of it in CuCl (whose measured phonon we took from memory), and holes, edges of d or f bands and compounds of Pb, Bi or Po weren't tested."}, "notes": ["The values leave out spin–orbit coupling.", "The remaining notes are on the crystal's structure and ground state.", "The gap of a halide in r²SCAN+rVV10 is typically 25 to 35% too narrow, by our tests."], "caution": "Some of these results are doubtful; see the notes after them.", "values": {"electron_frohlich_coupling": null, "electron_polaron_binding_meV": null, "electron_polaron_mass_m_e": null, "hole_frohlich_coupling": null, "hole_polaron_binding_meV": null, "hole_polaron_mass_m_e": null, "mean_longitudinal_polar_phonon_meV": null}, "structure": {"cell": {"a": 4.329, "b": 14.129, "c": 6.049}, "sites": [["In", "4c", 0, 0.1669, 0.25], ["Sn", "4c", 0, 0.4262, 0.25], ["F", "4c", 0, 0.8889, 0.25], ["F", "8f", 0, 0.315, 0.0282]], "relaxed_in": "r²SCAN+rVV10", "starting_structure": "a calculated one from the Alexandria database"}, "ground_state": {"method": "r²SCAN+rVV10", "program": "dft", "energy_above_hull_meV_per_atom": 106, "magnetic_order": "none"}, "notes_on_the_results": {"notes": ["A vibration at Γ is imaginary, at 38i cm⁻¹, so the crystal would distort. That vibration's kinetic energy is 82% F and 17% In. The model can't be solved with that vibration. ε∞, which doesn't depend on the vibrations, is 4.47."]}, "run_times": {"this_property": ["r²SCAN+rVV10 finite-difference Γ-point phonons with their ground state (10 atoms, 120 k-points): 73 s on 16 vCPUs (Intel Xeon).", "r²SCAN DFPT permittivity and Born charges with their ground state (10 atoms, 120 k-points, 420-point k-mesh for the density and further k-points of its own for the field's response): 40 s on 16 vCPUs (AMD EPYC).", "r²SCAN+rVV10 single point with band energies, 4 runs (10 atoms, 48 k-points): from 7 s (bands at 4 k-points) to 15 s (bands at 56 k-points) on 4 vCPUs (Intel Xeon), summing to 42 s.", "r²SCAN+rVV10 single point with band energies (10 atoms, 48 k-points, bands at 98 k-points): 12 s on 16 vCPUs (Intel Xeon).", "Together these used 36 vCPU-minutes."]}}